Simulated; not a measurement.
{"formula": "MgMn2O4", "space_group": "I4_1/a", "property": "magnetic ground state among collinear orders", "method": {"name": "r²SCAN+U (U = 1.7 eV on Mn)", "program": "dft", "known_error": "On oxides and halides with a U in our tests, it told rightly whether a magnet has a net moment or is an antiferromagnet in 158 of 184, missed measured ordered moments by 0.3 μB on average, and gave an order to 10 of 11 that really have none. Its competing phases and elements may have used any of our builds. Put on one zero, their energies agreed within 0.13 meV per atom in nine of ten, but about one magnetic run in fifty ended in another state."}, "notes": ["The moments are spins alone, and a site's is that within a sphere whose radius is about 0.4 of its atom's shortest bond.", "In our tests on oxides, the gap in r²SCAN with a U missed measured ones by 0.5 eV on average, and was about as often too wide as too narrow."], "caution": "Some of these results are doubtful; see the notes after them.", "values": {"magnetic_order": "antiferromagnetic", "kind_of_order_is_decided_in_this_method": true, "net_moment_μB_per_formula_unit": 0.0, "site_moments_μB": {"Mn": [3.33, -3.33], "O": [0.06, -0.06]}, "list_of_orders": [{"order": "spins opposed in half of the Mn–Mn pairs at 2.98 Å and all at 5.12 Å", "energy_meV_per_magnetic_atom": -8.8}, {"order": "spins opposed in half of the Mn–Mn pairs at 2.98 Å and none at 5.12 Å", "energy_meV_per_magnetic_atom": -8.1}, {"order": "the ground state's order (spins opposed in all of the Mn–Mn pairs at 2.98 Å and none at 5.12 Å)", "energy_meV_per_magnetic_atom": -7.4}, {"order": "spins opposed in half of the Mn–Mn pairs at 2.98 Å and half at 5.12 Å", "energy_meV_per_magnetic_atom": -6.2}, {"order": "parallel spins", "energy_meV_per_magnetic_atom": 0}]}, "measured": ["Measured on MgMn2O4 (phase not stated): saturation moment per atom 0.029 μB (4.2 K, approximate)."], "structure": {"origin_choice": 2, "cell": {"a": 6.098, "c": 8.138}, "sites": [["Mg", "4a", 0, 0.25, 0.125], ["Mn", "8d", 0, 0, 0.5], ["O", "16f", 0.0294, 0.0146, 0.7343]], "relaxed_in": "r²SCAN+U (U = 1.7 eV on Mn)", "starting_structure": "a calculated one from the Materials Project"}, "ground_state": {"method": "r²SCAN+U", "program": "dft", "energy_above_hull_meV_per_atom": 18}, "notes_on_the_results": {"notes": ["By their coarse meshes of k-points, the list's energies can be several meV off.", "The crystal lies 18 meV per atom above another structure of this formula, a measured one (COD 1528844) in space group I4_1/amd.", "Spins are opposed in all of the Mn–Mn pairs at 2.96 Å and in none at 3.05 Å. The spins form alternating (001) layers, 2.0 Å apart.", "This is the lowest state found from eight collinear starts. The list's distances and energies, per Mn, are from rougher runs with fewer k-points, on the structure relaxed from parallel spins. With the two compared states relaxed and with the full k-points, this state lies 13.2 meV per Mn below parallel spins. The order that is lowest in the list has no final run to set against this one, so the pattern of the opposed spins is in doubt. In rougher runs, whose k-points may differ, another magnetic order lies only 0.8 meV per Mn below the one that is given, and has a gap in r²SCAN+U that is about 0.4 eV wider. The list leaves out further states, from −5.9 up.", "The electrons with a U may settle in several states, and this is the lowest that a search found in this cell."]}}